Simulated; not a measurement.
{"formula": "V2O3F", "space_group": "Cmcm", "property": "band gap", "method": {"name": "HSE06, without phonons or spin–orbit coupling", "program": "dft", "known_error": "In our tests on seven magnetic oxides of Ti or V, HSE06's gap was 0.9 to 2.2 eV wider than the measured one."}, "notes": ["Whether the gap is direct is judged in the zone of the magnetic cell, which is twice as large as the crystal's primitive cell and folds its bands.", "Excitations within a partly filled d shell can absorb light far below this gap.", "The remaining notes are on the crystal's structure and ground state.", "r²SCAN+U can choose the wrong magnetic order, or give one to a crystal that really has none."], "caution": "The crystal's structure or ground state is in some doubt; see the notes after the results.", "structure": {"cell": {"a": 6.281, "b": 7.183, "c": 5.753}, "sites": [["V", "4a", 0, 0, 0], ["V", "4c", 0, 0.435, 0.25], ["O", "4c", 0, 0.1946, 0.25], ["O", "8e", 0.3087, 0, 0], ["F", "4c", 0, 0.8103, 0.25]], "relaxed_in": "r²SCAN+U (U = 1 eV on V)", "starting_structure": "a calculated one from the Materials Project"}, "values": {"band_gap_eV": 2.7, "gap_type": "direct", "least_direct_gap_eV": 2.7, "sizes_of_the_largest_moments_within_atomic_spheres_μB": {"V": 1.48}}, "ground_state": {"method": "r²SCAN+U", "program": "dft", "energy_above_hull_meV_per_atom": 0, "band_gap_eV": 1.31, "magnetic_order": "antiferromagnetic"}, "notes_on_the_results": {"notes": ["The remaining notes are on the crystal's structure and ground state.", "In its magnetic order, a distortion shifts atoms by up to 0.01 Å, which is averaged out in the structure that is given."]}, "run_times": {"this_property": ["HSE06 single point with band energies (24 atoms, 30 k-points, bands at 8 k-points, spin-polarised): 1.8 min on 16 vCPUs (AMD EPYC)."]}}